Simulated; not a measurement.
{"material": "amorphous SiO₂/largely crystalline HfO₂ with an oxide layer of 50% Ba and 50% In, at 3.6×10¹⁴ cations/cm²", "family": "thinner and thicker dipole layers between amorphous silica and largely crystalline hafnia", "design": {"dopant": "Ba", "codopant": "In", "share": 50, "cations": 4}, "added_cations_1e14_per_cm2": {"Ba": 1.81, "In": 1.81}, "method": "Learned potentials made this structure. NEP89 quenched the two films, and PET-MAD relaxed them, and then, with every mass set to 25 u, melted the middle of the stack at 5000 K, held it at 3200 K for 4.5 ps, cooled it to 1400 K in 9 ps and then to 100 K, and relaxed it. r²SCAN at 500 eV (PAW, Γ point, dipole correction) then relaxed it for up to 12 steps, towards 0.12 eV/Å. Atoms tagged 0 stayed where the potentials put them, and those tagged 2 moved as one body. The undoped stacks' and crystalline oxides' values were calculated beforehand in the DFT code, with the same PAW files. A threshold shift is the vacuum step of a blank, which is the same stack with a layer of HfO₂, less this stack's. The blank's layer has as many cations as this one. What HSE06 adds to the blank is taken from a blank with eight. No cell was tested for whether bonds still join the silica to the hafnia.", "check_against_measurements": "At this dose the method failed its check. With La, Al and Y, mean shifts from the blank were 0.165 V off, where predicting no shift gives 0.166, though the three came out in the measured order. From the stack with no layer, which wasn't the check's zero, they were 0.05 V off. The measured values were interpolated or scaled from other doses, and the other elements and quantities are unchecked at this one. No measured shift was compared for Ba. No measured shift was compared for In.", "limits": "There is no silicon channel, gate metal or fixed charge, and the layer was put at the interface by hand. The potentials have no explicit long-range electrostatics. PET-MAD's energies favour large dipoles more than r²SCAN's do, so it probably exaggerates differences between layers. The slab's free faces can set its gap. The melt's height is fixed by an assumed volume for each oxide, which the added thickness mostly repeats.", "note": "This is one small glass. Its step scatters from glass to glass by 0.6 to 1.2 V, depending on the layer, so only the mean of many is a prediction. A state's shares are as the DFT code divides it among the atoms, and another division would give other shares.", "zero_of_the_shifts": "The blank only adds HfO₂ to HfO₂, which should shift nothing, yet its vacuum step lies 0.21 ± 0.05 V from that of the stack with no layer, for an unknown cause. So the zero of these shifts is unsure by about that much, and those from the blank were mostly more negative than the measured ones.", "threshold_shift_of_all_cells_V": {"mean": -0.468, "standard_error": 0.082, "cells": 128, "mean_from_the_stack_with_no_layer": -0.255}, "r2SCAN": {"vacuum_step_hafnia_less_silica_eV": -0.537, "slab_gap_eV": 3.825, "highest_filled_state_shares": {"O": 0.96, "Si": 0.0, "Hf": 0.04, "Ba": 0.0, "In": 0.0}, "lowest_empty_state_shares": {"O": 0.56, "Si": 0.06, "Hf": 0.09, "Ba": 0.03, "In": 0.27}, "threshold_shift_V": -1.709, "largest_force_left_eV_per_angstrom": 0.044, "dopants": {"Ba": {"effective_coordination_number": 5.91, "oxygen_bond_angstrom": 2.779, "share_of_its_oxygens_on_Si": 0.53, "share_of_its_oxygens_on_Hf": 0.73}, "In": {"effective_coordination_number": 4.57, "oxygen_bond_angstrom": 2.11, "share_of_its_oxygens_on_Si": 0.44, "share_of_its_oxygens_on_Hf": 0.78}}, "Si_O_Si_bridges": 44, "oxygens_on_one_Si": 8, "O_O_bonds": 0}, "structure_from_the_learned_potentials": {"cell_angstrom": [10.5, 10.5, 28.0], "elements": "O O O O Si Si O Si Si Si Si O O Si O O O O Si O O O Si O O O Si Si O Si Si Si Si O O O O Si O O O Si O Si O O O O Si O O O O O O Si Si O Si O O O O O Si O O O O Si O O Hf O O O O O O O O O O O O O O Hf O Hf O Hf O O Hf O O O O O Hf Hf O Hf O O O O O Hf O Hf Hf Hf O Hf O Hf O Hf O O O O O O Hf Hf Hf O Hf O O O Hf Hf Hf O O O O Hf Hf O Ba O In O O Ba O In O", "tags": "111001101011111101001001001001000101011101111011100000110100111010100101112111121122211222112212121121212222222112221212121211122212112121121112111111111", "positions_angstrom": [[1.821, 3.295, 10.743], [10.46, 7.116, 13.235], [0.735, 4.598, 13.334], [1.158, 9.436, 7.311], [10.282, 9.322, 8.118], [7.566, 5.996, 12.166], [2.289, 8.873, 11.848], [3.871, 9.848, 6.626], [1.884, 1.754, 11.316], [7.702, 5.45, 6.577], [3.756, 0.225, 9.517], [2.169, 7.542, 13.908], [1.12, 5.8, 11.065], [9.13, 7.297, 14.306], [4.113, 7.121, 10.834], [8.818, 2.609, 12.517], [6.388, 6.367, 6.378], [10.346, 9.179, 12.209], [8.786, 3.986, 8.97], [4.925, 8.612, 6.456], [10.286, 4.357, 9.371], [4.45, 1.598, 8.947], [5.206, 7.167, 7.139], [8.54, 0.234, 11.165], [5.641, 7.363, 8.704], [8.546, 9.056, 5.538], [3.648, 7.89, 14.441], [4.771, 2.083, 7.434], [7.656, 3.997, 5.843], [1.272, 4.589, 9.951], [1.164, 9.407, 5.7], [3.706, 4.853, 8.034], [9.131, 0.048, 5.941], [4.782, 5.025, 9.317], [3.899, 6.18, 7.098], [7.836, 3.618, 10.234], [9.299, 10.493, 7.57], [7.514, 3.279, 11.774], [8.129, 0.286, 13.781], [7.76, 7.093, 13.353], [9.624, 7.906, 7.657], [10.103, 10.275, 11.077], [3.72, 9.338, 15.243], [8.019, 1.109, 12.431], [4.451, 9.77, 10.674], [0.422, 7.996, 5.291], [2.402, 0.798, 10.126], [6.652, 6.458, 10.92], [5.316, 6.442, 9.971], [3.931, 3.467, 7.202], [6.352, 2.299, 7.302], [4.395, 0.877, 6.391], [0.125, 0.099, 5.234], [2.744, 9.601, 5.441], [9.206, 8.721, 14.994], [1.164, 8.624, 13.07], [9.46, 7.758, 6.021], [10.457, 9.556, 9.683], [7.792, 2.586, 6.648], [8.871, 6.288, 5.801], [6.87, 4.552, 12.584], [6.619, 1.904, 11.983], [9.098, 5.53, 11.798], [8.246, 1.367, 5.658], [3.859, 8.545, 11.599], [8.867, 2.793, 7.859], [1.1, 9.823, 14.226], [2.251, 5.004, 8.733], [7.91, 5.144, 8.183], [0.132, 5.707, 12.348], [3.472, 9.816, 8.213], [0.392, 1.138, 11.476], [3.752, 2.462, 17.376], [3.872, 2.174, 15.361], [1.42, 9.42, 22.763], [4.556, 8.306, 13.084], [4.918, 8.051, 17.556], [10.476, 6.054, 18.417], [7.773, 5.875, 19.144], [6.663, 5.921, 22.766], [4.798, 0.378, 17.545], [5.196, 2.486, 18.837], [1.735, 7.669, 20.946], [9.478, 9.424, 22.714], [9.474, 5.929, 22.721], [7.396, 0.886, 17.129], [0.052, 9.288, 18.713], [5.515, 0.672, 22.335], [4.265, 4.179, 20.753], [8.107, 5.925, 21.244], [2.448, 2.478, 19.014], [6.527, 7.557, 18.72], [4.265, 0.672, 20.748], [6.99, 4.174, 20.95], [8.823, 5.752, 17.274], [6.989, 0.673, 20.95], [2.494, 5.858, 19.105], [4.221, 5.932, 22.711], [10.456, 2.395, 18.746], [9.248, 5.963, 15.223], [5.519, 4.173, 22.338], [6.37, 0.784, 18.783], [6.989, 7.673, 20.953], [6.253, 4.184, 18.706], [1.738, 0.672, 20.946], [9.517, 0.673, 20.76], [9.477, 2.423, 22.715], [6.664, 9.423, 22.766], [1.735, 4.176, 20.941], [2.853, 9.421, 21.23], [4.222, 9.424, 22.703], [0.904, 0.595, 18.586], [3.433, 9.418, 17.343], [0.272, 0.671, 22.341], [9.516, 4.176, 20.761], [5.514, 7.672, 22.339], [2.272, 7.637, 17.213], [0.273, 4.172, 22.342], [5.238, 5.939, 18.839], [0.27, 7.67, 22.344], [2.542, 9.453, 19.151], [1.419, 5.918, 22.764], [7.124, 9.423, 19.176], [1.42, 2.425, 22.757], [7.628, 4.132, 17.22], [4.87, 4.239, 17.084], [8.849, 2.328, 17.386], [2.855, 5.923, 21.233], [8.105, 9.423, 21.242], [4.222, 2.424, 22.702], [1.102, 4.147, 18.519], [6.663, 2.423, 22.762], [2.414, 4.26, 17.019], [2.808, 1.763, 12.629], [8.107, 2.423, 21.241], [1.101, 7.678, 18.858], [2.854, 2.424, 21.228], [7.697, 2.426, 19.167], [10.188, 4.052, 16.898], [9.517, 7.67, 20.76], [7.606, 7.368, 17.061], [3.771, 6.005, 17.404], [9.87, 0.392, 15.003], [4.264, 7.672, 20.75], [3.618, 4.132, 13.876], [4.151, 6.6, 15.287], [10.181, 3.658, 14.788], [8.818, 2.255, 15.337], [2.245, 0.639, 17.031], [6.603, 9.432, 15.544], [0.74, 1.833, 14.619], [2.573, 0.818, 14.56], [10.058, 0.614, 16.957]]}, "structure_after_r2SCAN": {"cell_angstrom": [10.5, 10.5, 28.0], "elements": "O O O O Si Si O Si Si Si Si O O Si O O O O Si O O O Si O O O Si Si O Si Si Si Si O O O O Si O O O Si O Si O O O O Si O O O O O O Si Si O Si O O O O O Si O O O O Si O O Hf O O O O O O O O O O O O O O Hf O Hf O Hf O O Hf O O O O O Hf Hf O Hf O O O O O Hf O Hf Hf Hf O Hf O Hf O Hf O O O O O O Hf Hf Hf O Hf O O O Hf Hf Hf O O O O Hf Hf O Ba O In O O Ba O In O", "tags": "111001101011111101001001001001000101011101111011100000110100111010100101112111121122211222112212121121212222222112221212121211122212112121121112111111111", "positions_angstrom": [[1.796, 3.307, 10.741], [10.255, 7.092, 13.159], [0.499, 4.512, 13.271], [1.158, 9.436, 7.311], [10.282, 9.322, 8.118], [7.424, 5.925, 12.126], [2.141, 8.89, 11.816], [3.871, 9.848, 6.626], [1.78, 1.737, 11.24], [7.702, 5.45, 6.577], [3.714, 0.244, 9.51], [2.003, 7.354, 13.707], [1.027, 5.797, 11.062], [8.939, 7.196, 14.263], [3.934, 7.144, 10.685], [8.633, 2.485, 12.482], [6.388, 6.367, 6.378], [10.204, 9.231, 12.202], [8.786, 3.986, 8.97], [4.925, 8.612, 6.456], [10.281, 4.355, 9.349], [4.45, 1.598, 8.947], [5.206, 7.167, 7.139], [8.424, 0.198, 11.019], [5.641, 7.363, 8.704], [8.546, 9.056, 5.538], [3.456, 7.699, 14.309], [4.771, 2.083, 7.434], [7.656, 3.997, 5.843], [1.256, 4.602, 9.946], [1.164, 9.407, 5.7], [3.706, 4.853, 8.034], [9.131, 0.048, 5.941], [4.764, 5.012, 9.311], [3.899, 6.18, 7.098], [7.81, 3.577, 10.192], [9.299, 10.493, 7.57], [7.38, 3.196, 11.691], [7.859, 0.1, 13.604], [7.571, 7.001, 13.328], [9.624, 7.906, 7.657], [9.997, 10.278, 11.016], [3.491, 9.126, 15.127], [7.815, 0.992, 12.3], [4.341, 9.785, 10.698], [0.422, 7.996, 5.291], [2.327, 0.826, 10.026], [6.486, 6.458, 10.944], [5.209, 6.459, 9.948], [3.931, 3.467, 7.202], [6.352, 2.299, 7.302], [4.395, 0.877, 6.391], [0.125, 0.099, 5.234], [2.744, 9.601, 5.441], [8.97, 8.609, 14.967], [0.996, 8.532, 13.009], [9.46, 7.758, 6.021], [10.444, 9.5, 9.682], [7.792, 2.586, 6.648], [8.871, 6.288, 5.801], [6.754, 4.466, 12.503], [6.463, 1.831, 11.798], [8.956, 5.514, 11.712], [8.246, 1.367, 5.658], [3.702, 8.522, 11.539], [8.867, 2.793, 7.859], [0.911, 9.602, 14.272], [2.251, 5.004, 8.733], [7.91, 5.144, 8.183], [-0.022, 5.666, 12.298], [3.472, 9.816, 8.213], [0.262, 1.174, 11.32], [3.471, 2.225, 17.271], [3.667, 1.937, 15.274], [1.069, 9.188, 22.609], [4.404, 8.16, 12.993], [4.601, 7.816, 17.447], [10.176, 5.83, 18.269], [7.472, 5.642, 18.98], [6.312, 5.69, 22.612], [4.516, 0.126, 17.442], [4.914, 2.26, 18.699], [1.384, 7.438, 20.792], [9.127, 9.193, 22.559], [9.123, 5.697, 22.566], [7.121, 0.658, 16.976], [-0.264, 9.075, 18.554], [5.164, 0.44, 22.18], [3.914, 3.948, 20.599], [7.756, 5.694, 21.09], [2.14, 2.25, 18.87], [6.236, 7.33, 18.56], [3.914, 0.441, 20.594], [6.639, 3.942, 20.796], [8.525, 5.529, 17.123], [6.638, 0.442, 20.796], [2.184, 5.632, 18.945], [3.87, 5.7, 22.557], [10.154, 2.192, 18.611], [9.077, 5.844, 15.128], [5.168, 3.942, 22.183], [6.093, 0.555, 18.63], [6.638, 7.442, 20.798], [5.966, 3.963, 18.545], [1.387, 0.44, 20.792], [9.166, 0.442, 20.606], [9.126, 2.192, 22.56], [6.313, 9.192, 22.612], [1.384, 3.944, 20.786], [2.502, 9.19, 21.076], [3.871, 9.193, 22.549], [0.605, 0.384, 18.451], [3.127, 9.196, 17.202], [-0.079, 0.44, 22.187], [9.165, 3.944, 20.607], [5.163, 7.441, 22.184], [1.975, 7.417, 17.057], [-0.078, 3.941, 22.187], [4.946, 5.715, 18.728], [-0.081, 7.439, 22.19], [2.214, 9.228, 18.997], [1.068, 5.687, 22.61], [6.835, 9.191, 19.016], [1.068, 2.194, 22.603], [7.332, 3.91, 17.043], [4.572, 4.035, 16.956], [8.558, 2.117, 17.241], [2.504, 5.692, 21.078], [7.754, 9.192, 21.088], [3.871, 2.193, 22.548], [0.805, 3.932, 18.342], [6.312, 2.192, 22.607], [2.124, 4.027, 16.845], [2.65, 1.651, 12.578], [7.756, 2.192, 21.086], [0.787, 7.468, 18.696], [2.503, 2.193, 21.074], [7.4, 2.211, 19.007], [9.896, 3.83, 16.731], [9.166, 7.439, 20.606], [7.29, 7.13, 16.887], [3.492, 5.81, 17.302], [9.604, 0.199, 14.877], [3.913, 7.44, 20.596], [3.33, 4.0, 13.937], [3.931, 6.407, 15.156], [9.911, 3.434, 14.612], [8.541, 2.038, 15.189], [1.971, 0.437, 16.894], [6.314, 9.258, 15.393], [0.484, 1.637, 14.442], [2.327, 0.648, 14.466], [9.795, 0.43, 16.818]]}, "run_times": ["melt and quench of 2 cells with the learned potential PET-MAD, 64 runs (153 atoms): 2,117 to 4,718 s each on 4 vCPUs (AMD EPYC, Intel Xeon).", "r²SCAN relaxation, 128 runs (153 atoms): 93 to 873 s each on 16 vCPUs (AMD EPYC, Intel Xeon).", "HSE06 single point, 4 runs (153 atoms): 339 to 853 s each on 16 vCPUs (AMD EPYC, Intel Xeon)."]}